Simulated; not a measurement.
{"formula": "CsAg3Br6", "space_group": "P1", "property": "band gap", "method": {"name": "HSE06, without phonons or spin–orbit coupling, but for the values that name the coupling", "program": "dft", "known_error": "In our tests on 80 compounds of Cu or Ag, HSE06 missed the measured gap by 0.35 eV on average, and was usually too narrow."}, "notes": ["HSE06's band edges were sought on its k-mesh, at points where the ground state's bands lie at or near their edges, and where its own levels pointed to a narrower gap. So a place that symmetry doesn't fix is usually taken from those bands, and is only rough.", "The change that spin–orbit coupling makes to the gap is from HSE06 made self-consistent with it.", "Coordinates of k are in the reciprocal axes of the conventional cell."], "caution": "Some of these results are doubtful; see the notes after them.", "values": {"band_gap_eV": 0.07, "gap_type": "indirect", "valence_top_at": "near k = (0.06, 0.14, −0.08)", "conduction_bottom_at": "zone-boundary point k = (0.5, −0.5, 0)", "least_direct_gap_eV": 0.23, "least_direct_gap_at": "zone-boundary point k = (0.5, −0.5, 0)", "band_gap_with_spin_orbit_eV": 0.0}, "structure": {"cell": {"a": 7.185, "b": 7.249, "c": 7.643, "alpha": 93.99, "beta": 115.71, "gamma": 118.6}, "sites": [["Cs", "1a", 0, 0, 0], ["Ag", "1a", 0.102, 0.5762, 0.6421], ["Ag", "1a", 0.4572, 0.2403, 0.6997], ["Ag", "1a", 0.5011, 0.7474, 0.2471], ["Br", "1a", 0.0212, 0.17, 0.4887], ["Br", "1a", 0.3243, 0.8537, 0.4573], ["Br", "1a", 0.4663, 0.971, -0.0032], ["Br", "1a", 0.5364, 0.5142, 0.004], ["Br", "1a", 0.6379, 0.5486, 0.4862], ["Br", "1a", 0.9339, 0.4316, 0.9065]], "relaxed_in": "r²SCAN+rVV10", "starting_structure": "a calculated one from the Alexandria database"}, "ground_state": {"method": "r²SCAN+rVV10", "program": "dft", "energy_above_hull_meV_per_atom": 57, "band_gap_eV": 0.0, "magnetic_order": "none"}, "notes_on_the_results": {"notes": ["With the coupling, the bands touch or nearly do, so any gap is under 0.05 eV.", "The real crystal may still have a narrow gap.", "The remaining notes are on the crystal's structure and ground state.", "The ground state's bands, in r²SCAN+rVV10, touch or overlap only slightly, and that functional can close a real gap."]}, "run_times": {"this_property": ["HSE06 single point with band energies, 4 runs (10 atoms, 60 k-points): from 37 s (bands at 9 k-points) to 63 s (bands at 11 k-points) on 32 vCPUs (Intel Xeon), summing to 3.0 min.", "HSE06 single point with band energies, 6 runs (10 atoms): from 29 s (3×3×3 k-mesh, bands at 7 k-points) to 41 s (36 k-points, bands at 7 k-points) on 16 vCPUs (Intel Xeon), summing to 3.5 min.", "HSE06 single point (10 atoms, 60 k-points): 25 s on 32 vCPUs (Intel Xeon).", "HSE06 single point, 2 runs (10 atoms): 18 s (36 k-points) and 19 s (3×3×3 k-mesh) on 16 vCPUs (Intel Xeon).", "r²SCAN+SOC single point with band energies (10 atoms, 120 k-points, with a search for the band edges over many further k-points): 39 s on 16 vCPUs (Intel Xeon).", "HSE06+SOC single point with band energies, 4 runs (10 atoms, 36 k-points): from 3.0 min (bands at 3 k-points) to 5.8 min (bands at 15 k-points) on 32 vCPUs (Intel Xeon), summing to 18 min.", "r²SCAN single point (10 atoms, 36 k-points): 24 s on 4 vCPUs (Intel Xeon).", "r²SCAN single point (10 atoms, 7×7×7 k-mesh): 30 s on 16 vCPUs (Intel Xeon).", "r²SCAN single point with band energies, 3 runs (10 atoms, 180 k-points): from 21 s (bands at 37 k-points) to 39 s (bands at 421 k-points) on 16 vCPUs (Intel Xeon), summing to 83 s.", "Together these used 13 vCPU-hours."]}}